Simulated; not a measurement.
{"formula": "Ba2Ta2O7", "space_group": "Cmcm", "property": "infrared spectrum", "method": {"name": "r²SCAN, from the harmonic vibrations at Γ and the Born charges", "program": "our DFT code", "known_error": "In our tests of r²SCAN on 200 measured infrared and Raman lines of 41 crystals, half of the frequencies were within 1.6% and nine in ten within 7%, soft ones worst, but no intensity was compared with a measurement."}, "notes": ["By symmetry, the optical modes are 10Ag + 8B1g + 2B2g + 10B3g, seen in Raman spectra alone; 11B1u + 11B2u + 8B3u, seen in infrared spectra alone; and 3Au, seen in neither.", "The lines are at their harmonic, transverse frequencies. Stability away from Γ wasn't calculated. Only some are described one by one, mostly the strongest. Intensities are areas, averaged over directions and for a mole of the formula as it's written. A relative one has the largest as 100, and is null where symmetry forbids the line. Brackets give the direction of the field that is absorbed. Only the main shares of the kinetic energy are given. A line with no motion named may still stretch bonds.", "The values leave out spin–orbit coupling.", "The remaining notes are on the crystal's structure and ground state.", "In a wide-gap oxide of Ti, V, Nb, Ta, Mo or W, the gap in r²SCAN is typically 0 to 15% below the measured edge of absorption, by our tests."], "caution": "Some of these results are doubtful; see the notes after them.", "structure": {"cell": {"a": 4.042, "b": 27.36, "c": 5.882}, "sites": [["Ba", "4c", 0, 0.2963, 0.25], ["Ba", "4c", 0, 0.5528, 0.25], ["Ta", "4c", 0, 0.1615, 0.25], ["Ta", "4c", 0, 0.9436, 0.25], ["O", "4a", 0, 0, 0], ["O", "4c", 0, 0.4501, 0.25], ["O", "4c", 0, 0.6519, 0.25], ["O", "8f", 0, 0.1012, 0.5023], ["O", "8f", 0, 0.2071, 0.0219]], "relaxed_in": "r²SCAN", "starting_structure": "a calculated one from the Materials Project"}, "values": {"infrared_active_lines": 30, "strongest_line_cm-1": 157, "its_intensity_km_per_mol": 2866, "total_intensity_km_per_mol": 14311, "highest_polar_longitudinal_frequency_cm-1": 869, "lines": [{"frequency_cm-1": 20, "symmetry": "B1u (∥ c)", "relative_intensity": 14, "raman_active": false, "kinetic_energy": "Ba 49%, O 36%, Ta 16%"}, {"frequency_cm-1": 106, "symmetry": "B1u (∥ c)", "relative_intensity": 28, "raman_active": false, "kinetic_energy": "Ba 42%, O 40%, Ta 19%"}, {"frequency_cm-1": 115, "symmetry": "B1u (∥ c)", "relative_intensity": 31, "raman_active": false, "kinetic_energy": "O 48%, Ta 26%, Ba 26%"}, {"frequency_cm-1": 115, "symmetry": "B3u (∥ a)", "relative_intensity": 16, "raman_active": false, "kinetic_energy": "Ba 58%, Ta 35%"}, {"frequency_cm-1": 157, "symmetry": "B3u (∥ a)", "relative_intensity": 100, "raman_active": false, "kinetic_energy": "O 79%, Ba 20%"}, {"frequency_cm-1": 332, "symmetry": "B2u (∥ b)", "relative_intensity": 56, "raman_active": false, "kinetic_energy": "O 82%, Ta 16%"}, {"frequency_cm-1": 515, "symmetry": "B3u (∥ a)", "relative_intensity": 35, "raman_active": false, "kinetic_energy": "O 100%", "motion": "stretches Ta–O"}, {"frequency_cm-1": 547, "symmetry": "B2u (∥ b)", "relative_intensity": 35, "raman_active": false, "kinetic_energy": "O 95%", "motion": "stretches Ta–O"}, {"frequency_cm-1": 591, "symmetry": "B1u (∥ c)", "relative_intensity": 63, "raman_active": false, "kinetic_energy": "O 96%", "motion": "stretches Ta–O"}, {"frequency_cm-1": 866, "symmetry": "Ag", "relative_intensity": null, "raman_active": true, "kinetic_energy": "O 96%", "motion": "stretches Ta–O"}], "all_absorbing_lines_cm-1": [20, 56, 71, 92, 106, 115, 115, 133, 157, 160, 161, 177, 229, 277, 280, 285, 312, 332, 341, 374, 433, 457, 483, 487, 515, 547, 591, 695, 767, 865], "their_relative_intensities": [14, 0, 7, 13, 28, 31, 16, 0, 100, 0, 0, 15, 7, 2, 14, 4, 4, 56, 8, 5, 4, 0, 3, 5, 35, 35, 63, 11, 16, 1]}, "ground_state": {"method": "r²SCAN", "program": "our DFT code", "energy_above_hull_meV_per_atom": 14, "magnetic_order": "none"}, "notes_on_the_results": {"notes": ["The Born charges, as means over directions and each element's atoms, are 2.80 for Ba, 6.76 for Ta and −2.73 for O.", "The polar mode at 20 cm⁻¹ is so soft that a small error in the forces would move it far.", "The lowest vibration at Γ, at 20 cm⁻¹, is too near zero to tell whether the crystal would distort.", "The remaining notes are on the crystal's structure and ground state.", "Only estimates put some other structures of this formula higher, so one may still be lower. They rest partly on a stored DFT result in VASP's r²SCAN, shifted by a fit to the scale of our DFT code's r²SCAN, and partly on a structure that a learned potential relaxed, and DFT didn't."]}, "run_times": {"this_property": ["Our DFT code, r²SCAN DFPT Γ-point phonons, permittivity and Born charges with their ground state (22 atoms, 40 k-points, 384-point k-mesh for the field's response in a reduced basis): 18 min on 16 vCPUs (Intel Xeon)."]}}